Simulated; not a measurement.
{"formula": "Na2Ag2PuSe4", "space_group": "C2/m", "property": "band gap", "method": {"name": "HSE06, without phonons or spin–orbit coupling", "program": "dft", "known_error": "We have no test on such magnets, and in our tests on four magnetic dioxides of actinides HSE06 missed the measured gap by 0.3 eV on average."}, "notes": ["Whether the gap is direct is judged in the zone of the magnetic cell, which is twice as large as the crystal's primitive cell and folds its bands.", "Spin–orbit coupling, which is left out, splits a partly filled f shell, and may change this gap markedly.", "The remaining notes are on the crystal's structure and ground state.", "A partly filled 5f shell has several states in r²SCAN, and a calculation can end in one that is up to 0.1 eV per atom above the lowest, with another gap and another ranking of the magnetic orders.", "r²SCAN puts the filled 5f levels of plutonium too high and the empty ones too low, so the real gap may be much wider than r²SCAN's.", "r²SCAN can choose the wrong magnetic order, or give one to a crystal that really has none."], "caution": "The crystal's structure or ground state is in some doubt; see the notes after the results.", "structure": {"cell": {"a": 15.019, "b": 4.18, "c": 7.689, "beta": 115.11}, "sites": [["Na", "4i", 0.1409, 0, 0.5557], ["Ag", "4i", 0.32, 0, 0.016], ["Pu", "2a", 0, 0, 0], ["Se", "4i", 0.209, 0, 0.2262], ["Se", "4i", 0.4946, 0, 0.74]], "relaxed_in": "r²SCAN", "starting_structure": "a calculated one from the Alexandria database"}, "values": {"band_gap_eV": 0.86, "gap_type": "indirect", "least_direct_gap_eV": 1.0, "band_gap_with_spin_orbit_eV": null}, "ground_state": {"method": "r²SCAN", "program": "dft", "energy_above_hull_meV_per_atom": 13, "band_gap_eV": 0.19, "band_gap_with_spin_orbit_eV": 0.15, "magnetic_order": "antiferromagnetic"}, "notes_on_the_results": {"notes": ["HSE06 with spin–orbit coupling isn't set up here for magnets. The change that the coupling makes in r²SCAN would leave a gap of 0.82 eV, but what it does to this partly filled shell there needn't hold in HSE06.", "The remaining notes are on the crystal's structure and ground state.", "The ground state's moments on plutonium are the spins alone, without the orbital moments that spin–orbit coupling brings. The real moments on plutonium, and their order, may be quite different, or they may vanish.", "The ground state's band edges weren't searched for again with spin–orbit coupling, so its gap with that may be too wide."]}, "run_times": {"this_property": ["HSE06 single point with band energies, 2 runs (18 atoms, 24 k-points, spin-polarised): 17 min (bands at 3 k-points) and 41 min (bands at 10 k-points) on 16 vCPUs.", "HSE06 single point with band energies (18 atoms, 24 k-points, bands at 3 k-points, spin-polarised): 32 min on 32 vCPUs (Intel Xeon).", "PBEsol+U single point, 2 runs (18 atoms, 12 k-points, spin-polarised): 29 to 64 s each on 4 vCPUs (Intel Xeon).", "PBEsol+U search for the lowest filling of the orbitals (18 atoms, 12 k-points, spin-polarised, light settings): 6.0 min on 4 vCPUs (Intel Xeon).", "Together these used 33 vCPU-hours."]}}